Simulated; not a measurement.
{"formula": "La4Zn3Sb8", "space_group": "I-42m", "property": "plasma frequency and Fermi velocity", "method": {"name": "r²SCAN+rVV10", "program": "The DFT code and BoltzTraP2 26.3.1", "known_error": "In our tests on 28 metals, its plasma frequencies missed the measured ones by 13% in the median and were mostly too high, most of all in the magnets Fe and FeSn, at 1.7 and 2.6 times the measured."}, "notes": ["BoltzTraP2 interpolated the bands from 6664 irreducible k-points. The sums over the Fermi surface are at 300 K, without spin–orbit coupling. The plasma frequency is Drude's, unscreened. All electrons are taken to have one mean free path λ, which isn't calculated. Correlations that make electrons heavier are left out."], "values": {"plasma_frequency_eV": 4.17, "rms_fermi_velocity_1e5_m_per_s": 9.36, "resistivity_times_mean_free_path_1e-16_ohm_m2": 28.2, "lowest_plasma_frequency_eV": 1.46, "highest_plasma_frequency_eV": 5.0, "resistivity_times_mean_free_path_along_best_axis_1e-16_ohm_m2": 20.0, "resistivity_times_mean_free_path_along_worst_axis_1e-16_ohm_m2": 158}, "structure": {"cell": {"a": 6.244, "c": 20.995}, "sites": [["La", "8i", 0.2468, 0.2468, 0.1308], ["Zn", "2a", 0, 0, 0], ["Zn", "4c", 0, 0.5, 0], ["Sb", "4d", 0, 0.5, 0.25], ["Sb", "4e", 0, 0, 0.2507], ["Sb", "8i", 0.2467, 0.2467, 0.4245]], "relaxed_in": "r²SCAN+rVV10", "starting_structure": "a calculated one, made by putting other elements into a structure from the Materials Project or the Crystallography Open Database and relaxing it with the learned potential PET-OMat"}, "ground_state": {"method": "r²SCAN+rVV10", "program": "dft", "energy_above_hull_meV_per_atom": 0, "magnetic_order": "none"}, "notes_on_the_results": {"notes": ["The plasma frequency is 5.00 eV in the ab plane and 1.46 along c, with a root mean square of 4.17. On their own k-mesh, these sums have 0.21 states per eV and atom at the Fermi level.", "The resistivity times λ is 20.0 × 10⁻¹⁶ Ω m² in the ab plane and 158 along c, with a harmonic mean of 28.2."]}, "run_times": {"this_property": ["r²SCAN+rVV10 single point with band energies, 17 runs (15 atoms, 147 k-points): from 20 s (bands at 30 k-points) to 6.0 min (bands at 1,666 k-points) on 16 vCPUs (AMD EPYC), summing to 41 min.", "BoltzTraP2, band interpolation and Boltzmann transport, 6 runs (15 atoms, 4 bands): from 4 s (30 irreducible k-points) to 40 s (2,310 irreducible k-points) on 4 vCPUs (AMD EPYC), summing to 71 s.", "BoltzTraP2, band interpolation and Boltzmann transport (15 atoms, 4 bands, 6,664 irreducible k-points): 3.5 min on 32 vCPUs (AMD EPYC).", "Together these used 13 vCPU-hours."]}}